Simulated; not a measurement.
{"formula": "Ba2BiAlSe5", "space_group": "Cmc2_1", "property": "relaxed structure and formation energy", "method": {"name": "r²SCAN+rVV10", "program": "dft", "known_error": "On compounds with a large volume per atom in our tests, it missed measured formation enthalpies by 0.06 eV per atom and volumes by 1.7% on average. Its competing phases and elements may have used any of our builds. Put on one zero, their energies agreed within 0.13 meV per atom in nine of ten, but about one magnetic run in fifty ended in another state."}, "notes": ["A learned potential took the relaxation's first steps, and DFT finished it. No distortion of lower symmetry was looked for, except any that an order of spins or orbitals brings, so the crystal may be unstable against one.", "The values with spin–orbit coupling rest on a further run, with no atom moved. All the others leave it out. In our tests on four compounds of Pb, formation energies lay 0.12 eV per atom below measured enthalpies on average without the coupling, and 0.03 below with it.", "The hull is built from a list of measured and predicted phases of these elements, in the same method. Most of those were relaxed by a learned potential and then loosely by DFT, which in a few left the potential's cell as it was.", "Without spin–orbit coupling, which lowers free atoms of Tl, Pb, Bi and Po, the cohesive energy is too high.", "A label such as Ba1 counts that element's sites, in the structure's order.", "The formation energy is relative to bcc Ba, rhombohedral Bi, fcc Al and trigonal Se.", "Our list of phases has no other structure of this formula, so none was compared.", "Without spin–orbit coupling, the gap in r²SCAN+rVV10 of a compound of Pb, Bi or Po can be far wider than the real one, as it is in PbTe and Bi₂Te₃.", "With spin–orbit coupling a gap in r²SCAN+rVV10 is usually too narrow, so it needn't be nearer the real one than the gap without."], "values": {"formation_energy_eV_per_atom": -1.534, "energy_above_hull_meV_per_atom": 0, "cohesive_energy_eV_per_atom": 4.23, "band_gap_eV": 2.03, "gap_is_direct": false, "least_direct_gap_eV": 2.24, "density_g_per_cm3": 5.64, "volume_Å3_per_atom": 29.64, "magnetic_order": "none", "formation_energy_with_spin_orbit_eV_per_atom": -1.502, "band_gap_with_spin_orbit_eV": 1.58, "least_direct_gap_with_spin_orbit_eV": 1.73, "dimensions_of_bonding": 3, "is_polar": true, "nearest_neighbours_Å": {"Al–Se": 2.35, "Bi–Se": 2.73, "Ba–Se": 3.24}, "neighbours": {"Ba1 and Ba2": "8 Se at 3.24 to 3.87 Å", "Bi": "6 Se at 2.73 to 3.27 Å [BiSe₆ octahedron, uneven bonds, angles 78 to 95°]", "Al": "4 Se (1 at 2.35, 1 at 2.42 and 2 at 2.50 Å) [AlSe₄ tetrahedron, angles 104 to 115°]", "Se1": "2 Al at 2.50 Å (115° apart), 1 Bi at 3.27 Å and 2 Ba at 3.58 and 3.87 Å", "Se2": "2 Bi at 2.88 Å (94° apart) and 3 Ba (1 at 3.29 and 2 at 3.31 Å)", "Se3": "1 Al at 2.42 Å, 2 Bi at 3.04 Å and 3 Ba (2 at 3.51 and 1 at 3.65 Å)", "Se4": "1 Bi at 2.73 Å and 4 Ba at 3.25 Å", "Se5": "1 Al at 2.35 Å and 4 Ba (2 at 3.24 and 2 at 3.29 Å)"}, "shortest_distances_of_other_pairs_Å": {"Bi–Al": 3.82, "Ba–Al": 3.97}, "lowest_mixture_of_other_formulas": [{"formula": "Ba5Al2Se8", "space_group": "Cmce", "share_of_atoms": 0.417, "formation_energy_eV_per_atom": -2.004, "structure_is_by_analogy": true}, {"formula": "BaBi2Se4", "space_group": "P-6", "share_of_atoms": 0.389, "formation_energy_eV_per_atom": -1.04, "structure_is_by_analogy": true}, {"formula": "BaAl2Se4", "space_group": "Cccm", "share_of_atoms": 0.194, "formation_energy_eV_per_atom": -1.517, "structure_is_from": "the Materials Project"}], "energy_above_that_mixture_meV_per_atom": 0}, "structure": {"cell": {"a": 4.224, "b": 18.726, "c": 13.491}, "sites": [["Ba", "4a", 0, 0.1154, 0], ["Ba", "4a", 0, 0.1285, 0.3563], ["Bi", "4a", 0, 0.2039, 0.6538], ["Al", "4a", 0, 0.4461, 0.2657], ["Se", "4a", 0, 0.0299, 0.6722], ["Se", "4a", 0, 0.2911, 0.0091], ["Se", "4a", 0, 0.321, 0.3117], ["Se", "4a", 0, 0.3488, 0.6764], ["Se", "4a", 0, 0.4944, 0.9188]], "relaxed_in": "r²SCAN+rVV10", "before_relaxation": {"source": "a calculated one from the Alexandria database", "space_group": "Cmc2_1", "cell": {"a": 4.271, "b": 19.078, "c": 13.691}, "sites": [["Ba", "4a", 0, 0.1161, 0], ["Ba", "4a", 0, 0.1264, 0.3554], ["Bi", "4a", 0, 0.2043, 0.6528], ["Al", "4a", 0, 0.4436, 0.2631], ["Se", "4a", 0, 0.0339, 0.669], ["Se", "4a", 0, 0.2908, 0.0081], ["Se", "4a", 0, 0.3199, 0.3087], ["Se", "4a", 0, 0.3493, 0.6759], ["Se", "4a", 0, 0.4967, 0.9147]]}}, "notes_on_the_results": {"notes": ["Through its 8 Se, Ba1 shares faces with 3 Ba, edges with 3 Ba, 3 Bi and 2 Al, and corners with 4 Ba, 3 Bi and 2 Al. Through its 8 Se, Ba2 shares faces with 3 Ba, edges with 3 Ba, 3 Bi and 2 Al, and corners with 4 Ba, 3 Bi and 1 Al. Through its 6 Se, Bi shares edges with 6 Ba, 2 Bi and 2 Al, and corners with 6 Ba. Through its 4 Se, Al shares edges with 4 Ba and 2 Bi, and corners with 3 Ba and 2 Al (Al–Se–Al 115°).", "The relaxed crystal is itself among the listed phases, one from Alexandria.", "No moments survive from a start with parallel spins.", "The band gap is indirect, from a point near k = (0.23, 0.92, 0) to Γ. The least direct gap lies at a point near k = (0, 0.67, 0). Here k is in the reciprocal axes of the conventional cell."]}, "run_times": {"relaxation_and_ground_state": ["The learned potential PET-MAD, first guess at the structure, which DFT may not use (18 atoms): 11 s on 4 vCPUs (AMD EPYC).", "r²SCAN+rVV10 single point, 2 runs (18 atoms, 20 k-points): 24 s and 54 s (spin-polarised) on 4 vCPUs (AMD EPYC).", "r²SCAN+rVV10 single point (18 atoms, 80 k-points): 19 s on 16 vCPUs (AMD EPYC).", "r²SCAN+rVV10 relaxation (18 atoms, 20 k-points, 6 steps): 20 s on 16 vCPUs (AMD EPYC).", "r²SCAN+rVV10 single point with band energies, 2 runs (18 atoms, 20 k-points): 34 s (bands at 54 k-points) and 38 s (bands at 23 k-points) on 16 vCPUs.", "r²SCAN+rVV10 single point with band energies (18 atoms, 20 k-points, bands at 10 k-points): 37 s on 4 vCPUs (AMD EPYC).", "r²SCAN+rVV10+SOC single point with band energies, 2 runs (18 atoms, 20 k-points): 39 s (bands at 11 k-points) and 50 s (with a search for the band edges over many further k-points) on 16 vCPUs (AMD EPYC).", "Together these used 62 vCPU-minutes."]}}